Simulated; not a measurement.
{"what": "the F 1s, Si 2p and O 1s XPS lines at a defect", "defect": "one of the stack's own Si–Si bonds", "passivant": "F", "place": "1.2 Å into the Si from interface 1, Si(001) under nitrided SiO₂", "stack": "nitrided SiO₂ on Si(001)", "series": ["XPS lines: the passivants of one bond (at Si128–Si129, one of the stack's own Si–Si bonds) in a stack of nitrided SiO₂ on Si(001), by the passivant"], "model": "The clean cell has 262 atoms and is 12.2 × 12.2 Å in the plane. It repeats 18 Å of Si and 12 Å of amorphous SiO₂, with no vacuum. In the plane the Si has r²SCAN's lattice constant (a = 5.444 Å). The film is one small, fully bonded network of about 2.3 g/cm³, which stands in for the glass. It has six N atoms near interface 1 and three near interface 2, but its band edges and permittivity are taken as the pure oxide's. The channel's atoms with one, two and three bonds to O or N number 4, 4 and 2 at interface 1, and 4, 6 and 1 at interface 2. The cell is one of 48 networks that were annealed by switching bonds under a model of springs, with five H atoms on chosen sorts of site. The learned potential PET-MAD relaxed the lowest, and r²SCAN chose among eight for a low energy, a clean gap, a small field in the channel and a usual density. The cell was aged until 47 anneals and pushes with PET-MAD proposed nothing that r²SCAN put 0.01 eV lower. r²SCAN then relaxed its atoms and its period. A real interface has many local structures, and this is only one.", "method": "XPS binding energies by ΔSCF in VASP 6.6.1, with plane waves to 420 eV and PAW potentials, in the screened hybrid HSE06, the meta-GGA r²SCAN and the GGA PBEsol, each self-consistent. A binding energy is the total energy with one core electron taken from one atom, less the ground state's, with the atoms held. The valence electrons relax about the hole. The hole is spherical and has no spin, and the other core electrons are frozen, so there are no multiplets, spin–orbit splittings, satellites or widths. The structures were relaxed beforehand in our DFT code's HSE06. The runs have the one k-point (¼, ¼, ¼). The electron leaves the cell, and the hole's periodic images are removed by this study's own solution of Komsa and Pasquarello's model, with the layers' calculated optical permittivities. That leaves a lone hole at its nearest interface, with the thick layer on each side going on for ever, and with any layer of under 8.5 Å between them as it is. No layer has free carriers. The defect has the lowest form that a search found near its site, from starts that were built by rule or proposed by learned potentials. It's named as it was built, and its bonds show what it became. Only a few of the added and near atoms have a hole. Most near ones were picked for a bond to an added atom or for the largest change of their potential in our DFT code, so they aren't typical. Each charge has the spin that a search for lower electronic states found in our DFT code, and keeps it with the hole. Of the charges that stayed at the defect, those given are up to three that HSE06 has lowest as the Fermi level crosses the gap of Si, with the one at its top, and the neutral one of a bare O vacancy. None under −4 was tried, and those over +4 only for some impurities and added protons. The defect's own images are removed by that model too, with static permittivities, and its cell is lined up with the clean stack at the far atoms. The PAW files are F, H, N, O and Si_GW. VASP's warning from BRMIX comes once, as a charged cell's run starts from neutral atoms' densities, and is harmless there. Where mixing didn't settle, a run went on by direct minimisation, and any error from FEXCP is that first try's.", "known_errors": "Against measurements, this study's HSE06 values (r²SCAN's at metals) were off on average by 0.32 eV (28.4%) in 55 shifts of atoms at interfaces or defects (with the right sign in 50 of the 51 of 0.3 eV or more), 0.33 eV (12.1%) in 16 shifts between layers (with the right sign in 16 of the 16 of 0.3 eV or more) and 0.42 eV (42% of a typical shift of 1 eV) in 38 lines counted from another element's or from a metal's Fermi level. Our marks are 25% with nine right signs in ten for each of the first two groups, and 0.5 eV for the third. By those, the first misses. Without GeO₂'s values, whose miss led us to change Ge's PAW file, the first group was 0.29 eV (26.6%) off, and the first misses. 49 more measured values have no calculated one. A measured peak's assignment to a bonding is itself often inferred, and some were measured on another shell, as Ga's and Ge's 3d. Of the shifts in the first two groups, Si's 36 were 0.20 eV (10.8%) off; O's 12 were 0.50 eV (32.1%) off. As a test of the frozen core, HSE06's shifts between gas molecules were set against all-electron ΔSCF in PySCF: F 1s was, on average over 9 shifts, 0.05 eV (3%) off, mostly too large; Si 2p was, on average over 5 shifts, 0.26 eV (12%) too large; O 1s was, on average over 15 shifts, 0.02 eV (1%) off. In r²SCAN, a cell of twice the area moved six shifts in three clean stacks by up to 0.04 eV (4% of a shift of 1 eV), and a 4 × 4 mesh of k-points by up to 0.01. A shift between two layers includes this model's interface dipole. Its error can only be judged from the band offsets, which have the functional's own error too. Over this study's defects the size checks average 0.02, 0.03 and 0.07 eV at charges 0, ±1 and ±2 (about 9, 3 and 6% of the initial-state changes), though far-reaching forms have none. At ±3 and ±4, where few have one, the correction for the defect's images averages 0.4 eV (25%). No higher charge has one, so those are the least sure. ", "notes": ["With the defect in charge −1, Si129 lies 1.7 Å from its own site in the clean stack.", "No value is given where the hole pulls an empty level under the filled ones, and draws electrons into it, which sudden photoemission need not do. That is so in r²SCAN and PBEsol for Si128 in charge +1."], "conventions": "A shift is positive where the binding energy is higher, and counts from a layer's mean line in the clean stack: Si 2p from that of the Si and O 1s from that of the amorphous SiO₂. A mean line is that of the layer's regular inner atoms, with their mean initial state and the mean screening of up to three of them. A shift's initial-state part is that of the core's Kohn–Sham level in the ground state, and its final-state part is the rest, which comes from how the hole is screened. Each binding energy is calculated as a difference from the same line in a gas, and put on an absolute scale by the measured F 1s at 694.23 eV in HF (as given in Huang, J. Chem. Theory Comput., 20, 7990, 2024), Si 2p at 107.3 eV in SiH₄ (as given in Ozaki, arXiv:1607.05544, 2016) and O 1s at 539.9 eV in H₂O (as given in Huang, J. Chem. Theory Comput., 20, 7990, 2024). A shift uses no measured value. The valence edge of Si is its bulk's, at the layer's middle in the clean stack, in each functional's own bands, and a crystal's includes spin–orbit coupling. Its distance from this cell's last filled level is our DFT code's, with r²SCAN's for PBEsol. A measurement from the Fermi level is higher by that level's height over the edge. An IAO charge is an atom's charge in our DFT code's intrinsic atomic orbitals, in HSE06, without the hole. Atoms keep their numbers in the clean stack. A depth counts from the plane that divides two layers, which an interface's own atoms can lie on either side of. Both interfaces are Si(001) under nitrided SiO₂. Added atoms follow the last. A change is an atom's binding energy with the defect, less its own in the clean stack. Places in Å count from the defect's centre, with z across the layers.", "mean_lines_of_the_clean_stack": [{"line": "Si 2p", "layer": "Si", "inner_atoms": 90, "of_which_a_hole_counts_in_the_mean": 1, "shift_eV": "the zero", "Si 2p binding energy from the valence edge of Si, eV": {"HSE06": 99.14, "r²SCAN": 99.28, "PBEsol": 99.6}, "standard_deviation_of_their_initial_state_shifts_in_PBEsol_eV": 0.07, "slope_of_the_layer's_initial_state_shifts_along_z_in_PBEsol_eV_per_nm": 0.01, "part of the line that is screening by the other layers, in the continuum model, eV": 0.02}, {"line": "Si 2p", "layer": "amorphous SiO₂", "inner_atoms": 15, "of_which_a_hole_counts_in_the_mean": 3, "shift_eV": {"HSE06": 4.03, "r²SCAN": 4.15, "PBEsol": 3.76}, "Si 2p binding energy from the valence edge of Si, eV": {"HSE06": 103.17, "r²SCAN": 103.43, "PBEsol": 103.36}, "standard_deviation_of_their_initial_state_shifts_in_PBEsol_eV": 0.15, "slope_of_the_layer's_initial_state_shifts_along_z_in_PBEsol_eV_per_nm": -0.05, "part of the line that is screening by the other layers, in the continuum model, eV": -0.24}, {"line": "O 1s", "layer": "amorphous SiO₂", "inner_atoms": 36, "of_which_a_hole_counts_in_the_mean": 3, "shift_eV": "the zero", "O 1s binding energy from the valence edge of Si, eV": {"HSE06": 532.2, "r²SCAN": 532.53, "PBEsol": 532.69}, "standard_deviation_of_their_initial_state_shifts_in_PBEsol_eV": 0.14, "slope_of_the_layer's_initial_state_shifts_along_z_in_PBEsol_eV_per_nm": -0.05, "part of the line that is screening by the other layers, in the continuum model, eV": -0.22}], "the_same_atoms_in_the_clean_stack": [{"atom": "Si128", "place": "1.2 Å into the Si from interface 1", "bonds_angstrom": {"N142": 1.764, "Si117": 2.351, "Si112": 2.376, "Si129": 2.515}, "iao_charge": 0.41, "Si 2p shift, eV": {"HSE06": 0.82, "r²SCAN": 0.82, "PBEsol": 0.72}, "parts_of_PBEsol's_shift_eV": {"initial_state": 0.52, "final_state": 0.2}}, {"atom": "Si129", "place": "1.3 Å into the Si from interface 1", "bonds_angstrom": {"O240": 1.677, "Si118": 2.355, "Si119": 2.355, "Si128": 2.515}, "iao_charge": 0.53, "Si 2p shift, eV": {"HSE06": 1.1, "r²SCAN": 1.1, "PBEsol": 0.98}, "parts_of_PBEsol's_shift_eV": {"initial_state": 0.73, "final_state": 0.25}}, {"atom": "O240", "place": "0.2 Å into the amorphous SiO₂ from interface 1", "bonds_angstrom": {"Si174": 1.623, "Si129": 1.677}, "bond_angles_degrees": [132], "iao_charge": -0.9, "O 1s shift, eV": {"HSE06": -0.76, "r²SCAN": -0.8, "PBEsol": -0.79}, "parts_of_PBEsol's_shift_eV": {"initial_state": 0.23, "final_state": -1.02}}], "with_the_defect": [{"net_spin_moment_mu_B": 0, "Fermi levels at which our DFT code's HSE06 has it lowest of the charges that stayed at the defect, in eV over the valence edge of Si where that layer comes nearest, in a gap of 1.13 eV": [0.0], "place": "1.2 Å into the Si from interface 1", "new_bonds_angstrom": {"Si128–H132": 1.81, "Si129–F263": 1.66}, "broken_bonds_angstrom": {"Si128–Si129": 3.83}, "atoms_with_a_hole": [{"atom": "F263", "which": "added", "place": "0.9 Å into the Si from interface 1", "bonds_angstrom": {"Si129": 1.655}, "iao_charge": -0.52, "F 1s binding energy from the valence edge of Si, eV": {"HSE06": 686.23, "r²SCAN": 686.58, "PBEsol": 686.56}}, {"atom": "Si128", "which": "2.0 Å from the defect's centre", "place": "1.3 Å into the Si from interface 1", "bonds_angstrom": {"N142": 1.712, "H132": 1.815, "Si117": 2.319, "Si112": 2.374}, "iao_charge": 0.76, "Si 2p shift, eV": {"HSE06": 2.14}, "change_eV": {"HSE06": 1.32}}, {"atom": "Si129", "which": "bonded to the added F", "place": "1.3 Å into the Si from interface 1", "bonds_angstrom": {"O240": 1.641, "F263": 1.655, "Si118": 2.335, "Si119": 2.335}, "iao_charge": 1.06, "Si 2p shift, eV": {"HSE06": 2.71, "r²SCAN": 2.7, "PBEsol": 2.4}, "parts_of_PBEsol's_shift_eV": {"initial_state": 1.77, "final_state": 0.63}, "change_eV": {"HSE06": 1.61, "r²SCAN": 1.61, "PBEsol": 1.42}, "parts_of_PBEsol's_change_eV": {"initial_state": 1.05, "final_state": 0.37}}, {"atom": "O240", "which": "2.9 Å from the defect's centre", "place": "0.2 Å into the amorphous SiO₂ from interface 1", "bonds_angstrom": {"Si174": 1.639, "Si129": 1.641}, "bond_angles_degrees": [133], "iao_charge": -0.9, "O 1s shift, eV": {"HSE06": 0.05, "r²SCAN": 0.0, "PBEsol": -0.07}, "parts_of_PBEsol's_shift_eV": {"initial_state": 0.8}, "change_eV": {"HSE06": 0.81, "r²SCAN": 0.8, "PBEsol": 0.72}, "parts_of_PBEsol's_change_eV": {"initial_state": 0.57, "final_state": 0.15}}], "near_atoms_angstrom": {"F263": [0.06, 0.23, 0.24], "Si129": [-0.57, 1.72, -0.11], "Si128": [0.51, -1.95, -0.13], "N142": [0.18, -2.13, 1.54], "O240": [-0.91, 2.33, 1.38], "O228": [-1.51, 0.03, 2.44], "Si112": [2.43, -1.26], "Si117": [-1.35, -2.25, -1.48], "Si157": [-1.3, -1.6, 2.33], "Si118": [-2.46, 1.29, -1.4], "Si119": [1.26, 2.57, -1.29], "Si110": [1.8, 0.7, -2.66], "Si108": [-1.8, -0.43, -2.85], "Si174": [-1.44, 1.63, 2.77], "H132": [1.07, -3.68, -0.11], "N138": [-2.6, -2.46, 1.6], "Si160": [1.42, -2.75, 2.58], "O195": [2.78, -2.88, 1.7], "Si101": [3.03, -2.96, -2.62], "Si107": [-0.68, -4.14, -2.73], "Si130": [1.58, -5.16, 0.09]}, "PBEsol's initial-state changes of the near atoms' lines, with no hole, eV": {"Si129 2p": 1.05, "Si128 2p": 1.08, "N142 1s": 0.48, "O240 1s": 0.57, "O228 1s": 0.45, "Si112 2p": 0.43, "Si117 2p": 0.45, "Si157 2p": 0.56, "Si118 2p": 0.38, "Si119 2p": 0.33, "Si110 2p": 0.47, "Si108 2p": 0.48, "Si174 2p": 0.49, "N138 1s": 0.4, "Si160 2p": 0.27, "O195 1s": 0.45, "Si101 2p": 0.26, "Si107 2p": 0.27, "Si130 2p": 0.97}}, {"net_spin_moment_mu_B": 0, "place": "1.2 Å into the Si from interface 1", "new_bonds_angstrom": {"Si128–F263": 1.62}, "broken_bonds_angstrom": {"Si128–Si129": 4.58}, "atoms_with_a_hole": [{"atom": "F263", "which": "added", "place": "1.0 Å into the Si from interface 1", "bonds_angstrom": {"Si128": 1.622}, "iao_charge": -0.55, "F 1s binding energy from the valence edge of Si, eV": {"HSE06": 684.5, "r²SCAN": 684.9, "PBEsol": 685.02}}, {"atom": "Si128", "which": "bonded to the added F", "place": "1.3 Å into the Si from interface 1", "bonds_angstrom": {"F263": 1.622, "N142": 1.736, "Si117": 2.331, "Si112": 2.358}, "iao_charge": 0.98, "Si 2p shift, eV": {"HSE06": 1.32, "r²SCAN": 1.36, "PBEsol": 1.19}, "parts_of_PBEsol's_shift_eV": {"initial_state": 0.59, "final_state": 0.6}, "change_eV": {"HSE06": 0.51, "r²SCAN": 0.54, "PBEsol": 0.47}, "parts_of_PBEsol's_change_eV": {"initial_state": 0.07, "final_state": 0.4}}, {"atom": "Si129", "which": "2.5 Å from the defect's centre", "place": "1.3 Å into the Si from interface 1", "bonds_angstrom": {"O240": 1.676, "Si118": 2.399, "Si119": 2.404}, "bond_angles_degrees": [101, 109, 111], "iao_charge": 0.37, "Si 2p shift, eV": {"HSE06": -0.07, "r²SCAN": -0.03, "PBEsol": 0.01}, "parts_of_PBEsol's_shift_eV": {"initial_state": -0.14, "final_state": 0.15}, "change_eV": {"HSE06": -1.17, "PBEsol": -0.97}, "parts_of_PBEsol's_change_eV": {"initial_state": -0.86, "final_state": -0.11}}, {"atom": "O240", "which": "2.5 Å from the defect's centre", "place": "0.3 Å into the amorphous SiO₂ from interface 1", "bonds_angstrom": {"Si174": 1.598, "Si129": 1.676}, "bond_angles_degrees": [154], "iao_charge": -0.9, "O 1s shift, eV": {"HSE06": -1.58, "r²SCAN": -1.55, "PBEsol": -1.45}, "parts_of_PBEsol's_shift_eV": {"initial_state": -0.44, "final_state": -1.01}, "change_eV": {"HSE06": -0.81, "r²SCAN": -0.75, "PBEsol": -0.66}, "parts_of_PBEsol's_change_eV": {"initial_state": -0.66, "final_state": 0.0}}], "near_atoms_angstrom": {"F263": [0.23, -0.41, 0.18], "Si128": [0.58, -1.98, -0.08], "O240": [-0.74, 1.88, 1.5], "Si129": [-0.81, 2.39, -0.1], "Si119": [1.28, 2.04, -1.22], "Si118": [-2.23, 0.89, -1.32], "O228": [-1.37, -0.53, 2.46], "N142": [0.35, -2.63, 1.51], "Si174": [-1.27, 1.07, 2.77], "Si110": [1.93, 0.21, -2.6], "Si117": [-1.14, -2.73, -1.47], "Si112": [2.6, -1.65, -1.26], "Si108": [-1.65, -0.89, -2.78], "Si157": [-1.14, -2.16, 2.32], "Si160": [1.58, -3.31, 2.51], "H132": [1.18, -4.4, 0.15], "Si109": [0.82, 3.82, -2.69], "Si106": [-2.97, 2.64, -2.69], "O195": [2.97, -3.41, 1.69], "Si126": [-1.66, 5.08, -0.01], "Si165": [-1.23, 5.01, 2.29]}, "PBEsol's initial-state changes of the near atoms' lines, with no hole, eV": {"Si128 2p": 0.07, "O240 1s": -0.66, "Si129 2p": -0.86, "Si119 2p": -0.48, "Si118 2p": -0.4, "O228 1s": -0.34, "N142 1s": -0.4, "Si174 2p": -0.4, "Si110 2p": -0.23, "Si117 2p": -0.37, "Si112 2p": -0.35, "Si108 2p": -0.21, "Si157 2p": -0.18, "Si160 2p": -0.35, "Si109 2p": -0.55, "Si106 2p": -0.52, "O195 1s": -0.22, "Si126 2p": -0.51, "Si165 2p": -0.43}}], "agreement_of_the_functionals_on_the_changes": {"margin": 0.1, "all methods": {"on_each_atom's_sign": {"agree": 5, "disagree": 0}, "on_each_pair's_order": {"agree": 10, "disagree": 0}}, "r²SCAN against HSE06": {"on_each_atom's_sign": {"agree": 5, "disagree": 0}, "on_each_pair's_order": {"agree": 10, "disagree": 0}, "mean_difference": 0.024, "mean_absolute_difference_as_percent_of_the_mean_size": 2.9, "mean_absolute_difference_in_changes_between_atoms_as_percent_of_their_mean_size": 2.5}, "PBEsol against HSE06": {"on_each_atom's_sign": {"agree": 5, "disagree": 0}, "on_each_pair's_order": {"agree": 10, "disagree": 0}, "mean_difference": 0.006, "mean_absolute_difference_as_percent_of_the_mean_size": 13.6, "mean_absolute_difference_in_changes_between_atoms_as_percent_of_their_mean_size": 14.2}}, "median minutes for one hole on 32 CPUs, with each functional starting from the last one's orbitals": {"PBEsol": 4.2, "r²SCAN": 5.5, "HSE06": 23.8}, "run_times": ["single points of the ground state in VASP, in PBEsol, then r²SCAN, then HSE06, 3 runs (262 to 263 atoms): 2,182 to 2,719 s each on 32 vCPUs (AMD EPYC).", "single points with a core hole in VASP, in PBEsol, then r²SCAN, then HSE06, 18 runs (262 to 263 atoms): 1,313 to 3,947 s each on 32 vCPUs (AMD EPYC, Intel Xeon)."]}